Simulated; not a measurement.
{"formula": "CoPt2S4", "space_group": "Imma", "property": "vacancy", "of": {"defect": "S vacancy", "site": ["S", "8i", 0.2353, 0.25, 0.019], "charge": 0}, "method": {"name": "r²SCAN supercell, relaxed in a fixed cell", "program": "dft", "known_error": "In 25 pure metals the vacancy's energy was 0.3 eV from the measured one on average and up to 1.1 eV off; no alloy or metallic compound was checked, and of magnetic compounds only two oxides, whose O vacancies were 0.3 and 0.9 eV too high."}, "notes": ["It is in a supercell of 56 atoms that repeats every 9.8 Å.", "In the compound the chemical potential of S is at most its element's, and wherever it is lower, the vacancy costs less by as much.", "An element's sites are numbered in the order in which the structure lists them.", "The values leave out spin–orbit coupling."], "structure": {"cell": {"a": 6.791, "b": 7.005, "c": 9.779}, "sites": [["Co", "4c", 0.25, 0.25, 0.25], ["Pt", "4a", 0, 0, 0], ["Pt", "4e", 0, 0.25, 0.6293], ["S", "8h", 0, 0.0317, 0.2441], ["S", "8i", 0.2353, 0.25, 0.019]], "relaxed_in": "r²SCAN", "starting_structure": "a guess, made by putting other elements into another crystal's structure, and relaxing or resizing it with learned potentials"}, "values": {"formation_energy_with_its_atom_put_in_its_element_eV": 2.14, "the_same_with_no_atom_moved_eV": 2.55, "element_as": "orthorhombic S₈ (space group Fddd)", "change_of_net_moment_muB": 0.0}, "ground_state": {"method": "r²SCAN", "program": "dft", "energy_above_hull_meV_per_atom": 98, "magnetic_order": "none"}, "notes_on_the_results": {"notes": ["Of the sites that DFT relaxed, the cheapest is S2.", "Relaxing moves the nearest atoms: 1 Co by 0.08 Å outwards; 3 Pt by between 0.07 Å inwards and 0.31 Å outwards.", "A learned potential (PET-OMat) gave DFT its first guesses, and found no other low minimum by pushing the atoms around this vacancy. From the undistorted crystal, DFT reached the same energy. Also relaxed: S1, 0.15 eV higher (its largest move is Pt's 0.39 Å)."]}, "run_times": {"this_property": ["The learned potential PET-OMat, relaxations of a supercell with a vacancy (55 atoms, 2 defect positions): 32 s on 16 vCPUs (Intel Xeon).", "r²SCAN relaxation in a fixed cell, 5 runs (3×3×3 k-mesh): from 33 s (55 atoms, 6 steps) to 60 s (56 atoms, 4 steps) on 16 vCPUs, summing to 4.1 min.", "r²SCAN single point, 13 runs: from 12 s (14 atoms, 576 k-points) to 4.5 min (55 atoms, 144 k-points) on 16 vCPUs, summing to 21 min.", "r²SCAN single point (14 atoms, 108 k-points): 15 s on 4 vCPUs (Intel Xeon).", "Together these used 7.0 vCPU-hours.", "Its runs, timed or not, include those on the perfect crystal, but not any shared ones behind its element's energy."]}}